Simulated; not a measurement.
{"formula": "Pd7AlGe2", "space_group": "I4/mmm", "property": "relaxed structure and formation energy", "method": {"name": "r²SCAN", "program": "dft", "known_error": "On alloys and other crystals with few anions or none in our tests, it missed measured formation enthalpies by 0.05 eV per atom and volumes by 1.5% on average. Its competing phases and elements may have used any of our builds. Put on one zero, their energies agreed within 0.13 meV per atom in nine of ten, but about one magnetic run in fifty ended in another state."}, "notes": ["A learned potential took the relaxation's first steps, and DFT finished it. No distortion of lower symmetry was looked for, except any that an order of spins or orbitals brings, so the crystal may be unstable against one.", "The hull is built from a list of measured and predicted phases of these elements, in the same method. Most of those were relaxed by a learned potential and then loosely by DFT, which in a few left the potential's cell as it was.", "In our tests the cohesive energies of 22 transition metals missed by 0.4 eV per atom on average, and a compound carries its elements' errors in proportion.", "The states at the Fermi level are averaged over about 0.1 eV.", "A label such as Pd1 counts that element's sites, in the structure's order.", "The formation energy is relative to fcc Pd (ferromagnetic in r²SCAN, unlike the real metal; the moments lower that metal by about 10 meV per Pd atom), fcc Al and diamond Ge.", "Our list of phases has no other structure of this formula, so none was compared."], "values": {"formation_energy_eV_per_atom": -0.549, "energy_above_hull_meV_per_atom": 33, "cohesive_energy_eV_per_atom": 4.55, "band_gap_eV": 0.0, "states_at_fermi_level_per_eV_per_atom": 0.29, "unenhanced_sommerfeld_coefficient_mJ_per_K2_per_mol_of_atoms": 0.7, "density_g_per_cm3": 9.76, "volume_Å3_per_atom": 15.6, "magnetic_order": "none", "dimensions_of_bonding": 3, "is_polar": false, "nearest_neighbours_Å": {"Pd–Ge": 2.48, "Pd–Al": 2.74, "Pd–Pd": 2.74}, "neighbours": {"Pd1": "8 Pd at 2.74 Å and 4 Al at 2.83 Å [cuboctahedron]", "Pd2": "4 Ge at 2.52 Å and 6 Pd (4 at 2.83 and 2 at 3.00 Å)", "Pd3": "2 Ge at 2.48 Å (108° apart), 7 Pd (2 at 2.74, 4 at 2.83 and 1 at 3.00 Å) and 2 Al at 2.74 Å", "Al": "12 Pd (8 at 2.74 and 4 at 2.83 Å) [cuboctahedron]", "Ge": "8 Pd (4 at 2.48 and 4 at 2.52 Å) [cube]"}, "lowest_mixture_of_other_formulas": [{"formula": "Pd21Ge8", "space_group": "I4_1/a", "share_of_atoms": 0.58, "formation_energy_eV_per_atom": -0.468, "structure_is_from": "the Materials Project"}, {"formula": "Pd2Al", "space_group": "Pnma", "share_of_atoms": 0.3, "formation_energy_eV_per_atom": -0.828, "structure_is_from": "the Materials Project"}, {"formula": "Pd2Ge", "space_group": "P-62m", "share_of_atoms": 0.12, "formation_energy_eV_per_atom": -0.522, "structure_is_from": "the Materials Project"}], "energy_above_that_mixture_meV_per_atom": 33}, "structure": {"cell": {"a": 4.002, "c": 19.489}, "sites": [["Pd", "2a", 0, 0, 0], ["Pd", "4d", 0, 0.5, 0.25], ["Pd", "8g", 0, 0.5, 0.096], ["Al", "2b", 0, 0, 0.5], ["Ge", "4e", 0, 0, 0.1713]], "relaxed_in": "r²SCAN", "before_relaxation": {"source": "a guess, made by putting other elements into a known structure and scaling its cell", "space_group": "I4/mmm", "cell": {"a": 4.011, "c": 19.709}, "sites": [["Pd", "2a", 0, 0, 0], ["Pd", "4d", 0, 0.5, 0.25], ["Pd", "8g", 0, 0.5, 0.1014], ["Al", "2b", 0, 0, 0.5], ["Ge", "4e", 0, 0, 0.1735]]}}, "notes_on_the_results": {"notes": ["No lower state came from starting with parallel spins."]}, "run_times": {"relaxation_and_ground_state": ["The learned potential PET-MAD, first guess at the structure, which DFT may not use (10 atoms): 12 s on 4 vCPUs (AMD EPYC).", "r²SCAN single point, 5 runs (10 atoms): from 11 s (64 k-points, spin-polarised) to 21 s (576 k-points) on 4 vCPUs (AMD EPYC), summing to 72 s.", "r²SCAN relaxation (10 atoms, 256 k-points, 6 steps): 13 s on 4 vCPUs (AMD EPYC).", "r²SCAN single point with band energies (10 atoms, 288 k-points, bands at 157 k-points): 11 s on 16 vCPUs (AMD EPYC).", "Together these used 9.4 vCPU-minutes."]}}